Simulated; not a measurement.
{"formula": "CaTiF6", "space_group": "Fm-3m", "property": "band gap", "method": {"name": "HSE06, without phonons or spin–orbit coupling, but for the values that name the coupling", "program": "dft", "known_error": "We have no test on such crystals, and in our tests on other compounds of early transition metals HSE06 was usually wider than the measured gap, mostly an edge of absorption, by 0.4 to 1.0 eV."}, "notes": ["The remaining notes are on the crystal's structure and ground state.", "A measured crystal that otherwise matches it is reported with a distortion to a lower symmetry, which the calculated one lacks."], "values": {"band_gap_eV": 7.07, "gap_type": "direct", "valence_top_at": "Γ", "conduction_bottom_at": "Γ", "least_direct_gap_eV": 7.07, "band_gap_with_spin_orbit_eV": 7.05}, "structure": {"cell": {"a": 8.241}, "sites": [["Ca", "4a", 0, 0, 0], ["Ti", "4b", 0.5, 0.5, 0.5], ["F", "24e", 0.2731, 0, 0]], "relaxed_in": "r²SCAN", "starting_structure": "a calculated one from the Alexandria database"}, "ground_state": {"method": "r²SCAN", "program": "dft", "energy_above_hull_meV_per_atom": 0, "band_gap_eV": 5.39, "magnetic_order": "none"}, "notes_on_the_results": {"notes": ["The gap with spin–orbit coupling is HSE06's, less the 0.02 eV that the coupling takes from the gap in r²SCAN on this structure."]}, "run_times": {"this_property": ["HSE06 single point (8 atoms, 4×4×4 k-mesh): 7 s on 16 vCPUs (Intel Xeon).", "r²SCAN+SOC single point with band energies (8 atoms, 4×4×4 k-mesh, with a search for the band edges over many further k-points): 7 s on 16 vCPUs (Intel Xeon).", "Together these used 3.7 vCPU-minutes.", "Of these, the runs added for a study of the band edges with spin–orbit coupling (methods run: r²SCAN+SOC) used 1.9 vCPU-minutes.", "A calculation may also rest on runs that weren't added for it."]}}